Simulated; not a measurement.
{"formula": "MgGeWO6", "space_group": "P-31c", "property": "effective masses", "method": {"name": "r²SCAN without spin–orbit coupling or phonons, as the bare bands' conductivity masses, averaged over each edge's carriers at 300 K", "program": "The DFT code and BoltzTraP2 26.3.1", "known_error": "In our tests against HSE06 with spin–orbit coupling, r²SCAN's mean masses were 8% off for the electrons of 12 semiconductors and 13% off for the holes of nine, which were mostly too light."}, "notes": ["A carrier's mass is the harmonic mean over directions.", "The distance to the next band is the least at one k-point, among the states within 0.1 eV of the edge.", "Spin–orbit coupling on its heavy atoms can change the masses markedly.", "Coordinates of k are in the reciprocal axes of the conventional cell.", "The remaining notes are on the crystal's structure and ground state.", "The gap in r²SCAN is typically 20 to 30% too narrow, by our tests."], "values": {"electron_mass_mₑ": 0.86, "electron_masses_by_direction_mₑ": {"in the ab plane": 0.61, "along c": 4.9}, "electron_density_of_states_mass_mₑ": 1.1, "effective_density_of_conduction_states_at_300_K_per_cm3": 3e+19, "conduction_bottom_at": "Γ", "distance_to_the_next_conduction_band_eV": 0.0, "hole_mass_mₑ": 2.8, "hole_masses_by_direction_mₑ": {"in the ab plane": 5.9, "along c": 1.4}, "hole_density_of_states_mass_mₑ": 8.9, "effective_density_of_valence_states_at_300_K_per_cm3": 6.7e+20, "valence_top_at": "near k = (0.19, 0, 0)", "distance_to_the_next_valence_band_eV": 0.0}, "structure": {"cell": {"a": 4.969, "c": 9.044}, "sites": [["Mg", "2b", 0, 0, 0], ["Ge", "2c", "1/3", "2/3", 0.25], ["W", "2d", "2/3", "1/3", 0.25], ["O", "12i", 0.0044, 0.3596, 0.1355]], "relaxed_in": "r²SCAN", "starting_structure": "a calculated one from the Alexandria database"}, "ground_state": {"method": "r²SCAN", "program": "dft", "energy_above_hull_meV_per_atom": 127, "magnetic_order": "none"}, "run_times": {"this_property": ["r²SCAN single point with band energies, 2 runs (18 atoms, 75 k-points): 7 s (bands at 1 k-point) and 16 s (bands at 44 k-points) on 4 vCPUs (AMD EPYC).", "r²SCAN single point with band energies, 4 runs (18 atoms, 75 k-points): from 9 s (bands at 275 k-points) to 21 s (bands at 320 k-points) on 16 vCPUs (AMD EPYC), summing to 52 s.", "BoltzTraP2, band interpolation and Boltzmann transport (18 atoms, 7 bands, 538 irreducible k-points): 9 s on 4 vCPUs (AMD EPYC).", "Together these used 16 vCPU-minutes."]}}